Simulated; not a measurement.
{"formula": "SrCo6O11", "space_group": "P6_3/mmc", "property": "refractive index and optical absorption", "method": {"name": "r²SCAN+U by independent particles, moved to HSE06's gap, without excitons, local fields, phonons or spin–orbit coupling", "program": "dft", "known_error": "We have no test on magnets, and in our tests on 54 other crystals with direct gaps over 1.2 eV, it missed the refractive index measured below the gap by 3% on average."}, "notes": ["Those differ slightly, which adds to the error of any difference between the runs, and can by itself fail a check.", "In a magnet one shift for all transitions is crude, and those within an ion's own shell, which colour many such crystals, are missing. Its magnetic order, with its orbitals, has less symmetry than the given structure, and so adds to any difference between polarisations. Domains, or warmth, would average that part out.", "The onsets share the error of HSE06's gap. In our tests on 44 magnetic insulators of 3d metals, HSE06 missed the measured gap, mostly an edge of absorption, by 0.7 eV on average, and was usually too wide.", "The remaining notes are on the crystal's structure and ground state.", "In our tests on oxides, the gap in r²SCAN with a U missed measured ones by 0.5 eV on average, and was about as often too wide as too narrow.", "r²SCAN+U can choose the wrong magnetic order, or give one to a crystal that really has none."], "caution": "Some of these results are doubtful; see the notes after them.", "structure": {"cell": {"a": 5.594, "c": 12.728}, "sites": [["Sr", "2c", "1/3", "2/3", 0.25], ["Co", "2d", "1/3", "2/3", 0.75], ["Co", "4e", 0, 0, 0.1498], ["Co", "6g", 0.5, 0, 0], ["O", "4f", "1/3", "2/3", 0.5781], ["O", "6h", 0.8574, 0.7148, 0.25], ["O", "12k", 0.176, 0.352, 0.0781]], "relaxed_in": "r²SCAN+U (U = 2.3 eV on Co)", "starting_structure": "a calculated one from the Materials Project"}, "values": {"refractive_index_at_long_wavelengths": 3.12, "electronic_permittivity": 9.76, "refractive_index_at_589_nm": 3.82, "refractive_index_at_589_nm_by_polarisation": {"across c": 3.83, "along c": 3.81}, "birefringence_at_long_wavelengths": 0.137, "birefringence_at_589_nm": 0.028, "abbe_number": null, "onset_of_direct_absorption_at_1_per_μm_eV": 1.31, "onset_above_band_gap_eV": 0.08, "onset_of_direct_absorption_at_10_per_μm_eV": 1.86, "direct_absorption_at_589_nm_per_μm": 26, "efficiency_of_an_ideal_solar_cell_0.5_μm_thick_by_direct_absorption_percent": 30.7}, "ground_state": {"method": "r²SCAN+U", "program": "dft", "energy_above_hull_meV_per_atom": 40, "magnetic_order": "antiferromagnetic", "kind_of_order_is_decided_in_this_method": false}, "notes_on_the_results": {"notes": ["Every transition is moved up by 0.38 eV, which makes the least direct gap 1.28 eV, as in HSE06. The band gap in HSE06 is 1.23 eV, and without phonons nothing is absorbed between the two.", "The transition across r²SCAN+U's least direct gap is forbidden or nearly so: its Kane energy 2|p|²/m is under 0.01 eV. The first transition at that point whose mean Kane energy is 1 eV or more lies 1.97 eV higher.", "The polarisations' onsets lie close together: their spread, from where one reaches 1 per μm to where all do, is 0.01 eV.", "Up to 8 eV, the mean ε₂, smoothed, has peaks of 9.4 at 2.2 eV, 9.4 at 3.3 eV and 8.2 at 4.9 eV.", "Light of 589 nm lies above the direct gap, so the index there is the real part of a complex one, which we haven't tested and which can change fast with the wavelength. The mean index doesn't rise from 656 nm to 486, where it is 4.02 and 3.15, so it has no Abbe number.", "Sunlight (AM1.5G) offers 38.5 mA/cm² above the band gap of 1.23 eV, of which a film 500 nm thick on a mirror, with no reflection at its front, absorbs 35.6 by direct transitions. With only the radiative loss of a perfect absorber with that gap, a film's efficiency would be 30.7%.", "The order of its spins splits polarisations that the given structure makes alike, so the spread of the onsets is unsure, and the birefringence may owe something to that order.", "The remaining notes are on the crystal's structure and ground state.", "Another structure of this formula, one from the Materials Project in space group P6_3/mmc, which starts out like the crystal and relaxes to a lower minimum, lies 15 meV per atom below the crystal."]}, "run_times": {"this_property": ["HSE06 single point with band energies (72 atoms, 8 k-points, bands at 3 k-points, spin-polarised): 3.0 min on 32 vCPUs (AMD EPYC).", "PBEsol+U single point, 2 runs (72 atoms, 4 k-points, spin-polarised): 34 to 38 s each on 4 vCPUs (AMD EPYC).", "PBEsol+U search for the lowest filling of the orbitals (72 atoms, 4 k-points, spin-polarised, light settings): 6.0 min on 16 vCPUs (AMD EPYC).", "HSE06 single point with band energies (72 atoms, 8 k-points, bands at 3 k-points, spin-polarised): 16 min on 32 vCPUs (AMD EPYC).", "r²SCAN+U single point with independent-particle optics (72 atoms, 60 k-points, 310 empty bands, spin-polarised): 56 min on 32 vCPUs (AMD EPYC).", "r²SCAN+U single point with independent-particle optics (72 atoms, 60 k-points, 1 k-point for the optics, 226 empty bands, spin-polarised): 18 min on 16 vCPUs (AMD EPYC).", "Together these used 46 vCPU-hours."]}}